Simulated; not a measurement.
{"formula": "MgHgSn2P4", "space_group": "I-4", "property": "point defect", "of": {"defect": "P vacancy"}, "method": {"name": "DD-RSH-CAM supercell at one k-point, with the atoms held where r²SCAN+rVV10 left them after a search in PBEsol, and corrected for its size", "program": "VASP 6.6.1, with our DFT code for the band gap and the permittivities, our DFT code for the step to the valence-band top, and pydefect 0.10.1 for the correction", "known_error": "Seven anion vacancies' levels were 0.2 eV from measured ones on average. Any check of this hybrid's levels against measurement, here or in the notes, used r²SCAN's step from the supercell's highest filled level to the valence-band top. None was repeated with the hybrid's own step, which is used here. That step is calculated in our DFT code, and is taken to be the same in VASP."}, "notes": ["Charges from +3 to −1 were calculated, in a supercell of 48 atoms whose images lie 10.9 Å apart. There, at one mean-value k-point, away from Γ, VASP relaxed twelve defect structures with PBEsol, and then, with r²SCAN+rVV10, the best at each charge that the defect held. A relaxation stops, often at its first step in the second functional, once it is predicted to gain under 4 meV more in the first or 8 meV in the second, and that gain is counted. One that runs out of steps may have up to 50 meV left. The size correction (after Kumagai and Oba) uses a static permittivity of 13.6 to 13.9 by axis.", "The remaining notes are on the crystal's structure and ground state.", "Without spin–orbit coupling, a narrow gap in r²SCAN+rVV10 of a compound of Sb, Te, Hg or Tl can be too wide as well as too narrow."], "caution": "Some of these results are doubtful; see the notes after them.", "structure": {"cell": {"a": 5.889, "c": 11.505}, "sites": [["Mg", "2a", 0, 0, 0], ["Hg", "2c", 0, 0.5, 0.25], ["Sn", "2b", 0, 0, 0.5], ["Sn", "2d", 0, 0.5, 0.75], ["P", "8g", 0.2457, 0.2527, 0.6237]], "relaxed_in": "r²SCAN+rVV10", "starting_structure": "a calculated one from the Open Quantum Materials Database"}, "values": {"host_band_gap_eV": 1.38, "stable_charges": [1, 0, -1], "transition_levels": [{"charges": "+1/0", "above_valence_band_eV": 0.64, "below_conduction_band_eV": 0.74}, {"charges": "0/-1", "above_valence_band_eV": 0.89, "below_conduction_band_eV": 0.49}]}, "ground_state": {"method": "r²SCAN+rVV10", "program": "our DFT code", "energy_above_hull_meV_per_atom": 43, "magnetic_order": "none"}, "notes_on_the_results": {"notes": ["VASP then ran DD-RSH-CAM on three of the defect's structures and on the perfect cell, with the atoms held. Those are the states that were stable in r²SCAN or might become so, and the hybrid hasn't tested any other charge. The valence-band top is the perfect cell's highest level, moved by DD-RSH-CAM's own step from its k-point to the true top, and the gap of 1.4 eV is DD-RSH-CAM's by our DFT code. These values leave out spin–orbit coupling, which narrows the ground state's gap by 0.02 eV. The step from the perfect cell's highest filled level to the valence-band top is 0.20 eV, by two DD-RSH-CAM runs in our DFT code on r²SCAN+rVV10's structures: the perfect supercell at its one k-point, and the crystal's own cell on a k-mesh. Having only one k-point shifts that level, usually downwards through the exact exchange, and counting the step from it cancels that error. DD-RSH-CAM's share of exact exchange falls from 100% at short range to 10% at long range, which is the inverse of the crystal's electronic permittivity, and is half way between at 0.4 Å.", "As the Fermi level rises through the gap, the defect's charge goes from +1 to 0, then −1. (+1/0) lies 0.64 eV above the valence-band top and 0.74 eV below the conduction-band bottom. (0/−1) lies 0.89 eV above the valence-band top and 0.49 eV below the conduction-band bottom.", "Counting from the valence-band top, the study from r²SCAN+rVV10's energies, in HSE06's gap of 1.3 eV, has (+1/0) at 0.56 eV; (0/−1) at 0.84 eV. That puts (+1/0) 0.79 eV and (0/−1) 0.51 eV below HSE06's conduction-band bottom. Not all of that study's levels are settled.", "At a charge of +1, its 2 nearest Sn (at first 2.52 Å away) move about 0.3 Å inwards, its nearest Mg (at first 2.53 Å away) moves about 0.25 Å outwards, and its nearest Hg (at first 2.56 Å away) moves about 0.45 Å outwards. At a charge of 0, with one unpaired electron and 59% of the atoms' spin on two Sn and one P, its 2 nearest Sn (at first 2.52 Å away) move about 0.35 Å inwards, its nearest Mg (at first 2.53 Å away) moves about 0.05 Å outwards, and its nearest Hg (at first 2.56 Å away) moves about 0.45 Å outwards. At a charge of −1, its 2 nearest Sn (at first 2.52 Å away) move about 0.35 Å inwards, its nearest Mg (at first 2.53 Å away) moves about 0.35 Å inwards, and its nearest Hg (at first 2.56 Å away) moves about 0.45 Å outwards."]}, "run_times": {"this_property": ["Our DFT code, r²SCAN DFPT permittivity and Born charges with their ground state (8 atoms, 128 k-points, 9×9×9 k-mesh for the density and further k-points of its own for the field's response): 1.8 min on 16 vCPUs (Intel Xeon).", "Our DFT code, RPA@r²SCAN dielectric matrix at one q-point with its ground state (8 atoms, 4 k-points, 832 empty bands, 150 eV screening cutoff): 16 s on 16 vCPUs (AMD EPYC).", "Our DFT code, DD-RSH-CAM single point (8 atoms, 75 k-points): 50 s on 16 vCPUs (AMD EPYC).", "Our DFT code, DD-RSH-CAM's screened stand-in single point with band energies (8 atoms, 75 k-points, bands at 1 k-point): 68 s on 16 vCPUs (AMD EPYC).", "Our DFT code, r²SCAN single point, 2 runs (8 atoms): 6 s (4×4×4 k-mesh) and 10 s (200 k-points) on 4 vCPUs (AMD EPYC).", "Our DFT code, r²SCAN single point with band energies, 2 runs (8 atoms, 4×4×4 k-mesh): 6 s (bands at 18 k-points) and 11 s (bands at 62 k-points) on 4 vCPUs (AMD EPYC).", "Our DFT code, HSE06 single point with band energies (8 atoms, 75 k-points, bands at 2 k-points): 27 s on 16 vCPUs (AMD EPYC 9R45).", "Our DFT code, r²SCAN single point with band energies (8 atoms, 5×5×5 k-mesh, bands at 4 k-points): 28 s on 4 vCPUs (AMD EPYC 7R43).", "Our DFT code, r²SCAN DFPT Γ-point phonons, permittivity and Born charges with their ground state (8 atoms, 128 k-points, 9×9×9 k-mesh for the density and further k-points of its own for the field's response): 85 s on 16 vCPUs (Intel Xeon).", "pydefect, finite-size charge corrections, 13 runs: 2 to 3 s each on 4 vCPUs (AMD EPYC), summing to 33 s.", "Our DFT code, DD-RSH-CAM single point of the perfect supercell for the step to the valence-band top (48 atoms, 1 k-point): 33 s on 16 vCPUs (Intel Xeon).", "Our DFT code, DD-RSH-CAM single point with band edges for the step to the valence-band top (8 atoms, 125 k-points): 28 s on 16 vCPUs (Intel Xeon).", "Its runs, timed or not, include those on the perfect crystal, and the semilocal search for the defect's structures."]}}